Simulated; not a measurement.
{"formula": "GaAl4Sb5", "space_group": "Imm2", "property": "point defect", "of": {"defect": "interstitial H"}, "method": {"name": "DD-RSH-CAM supercell at one k-point, with the atoms held where r²SCAN+rVV10 left them after a search in PBEsol, and corrected for its size", "program": "Our DFT code for the hybrid's energies, with VASP 6.6.1 for the search and the defect's orbitals, our DFT code for the band gap and the permittivities, and pydefect 0.10.1 for the correction", "known_error": "Hydrogen's levels were 0.13 eV from measured ones on average in eight semiconductors. Those checks against measurement, and any on this hybrid's levels in the notes, took its energies from VASP, and weren't repeated with our DFT code's, which are used here."}, "notes": ["Charges from +1 to −1 were calculated, in a supercell of 50 atoms whose images lie 10.7 Å apart. There, at one mean-value k-point, away from Γ, VASP relaxed eleven defect structures with PBEsol, and then, with r²SCAN+rVV10, the best at each charge that the defect held. A relaxation stops, often at its first step in the second functional, once it is predicted to gain under 4 meV more in the first or 8 meV in the second, and that gain is counted. One that runs out of steps may have up to 50 meV left. The size correction (after Kumagai and Oba) uses a static permittivity of 12.2 to 12.3 by axis.", "Only its likeliest places were calculated, so a lower one may have been missed. Only the nearest neighbours are listed, so longer bonds may be left out.", "The remaining notes are on the crystal's structure and ground state.", "The gap in r²SCAN+rVV10 is typically 20 to 30% too narrow, by our tests.", "With spin–orbit coupling a gap in r²SCAN+rVV10 is usually too narrow, so it needn't be nearer the real one than the gap without."], "values": {"host_band_gap_eV": 1.64, "stable_charges": [1, -1], "transition_levels": [{"charges": "+1/-1", "above_valence_band_eV": 0.63, "below_conduction_band_eV": 1.02}]}, "structure": {"cell": {"a": 4.35, "b": 21.729, "c": 6.142}, "sites": [["Ga", "2a", 0, 0, 0], ["Al", "4d", 0, 0.1996, 0.0005], ["Al", "4d", 0, 0.4004, 0.0001], ["Sb", "2b", 0, 0.5, 0.7476], ["Sb", "4d", 0, 0.0994, 0.7503], ["Sb", "4d", 0, 0.2999, 0.7506]], "relaxed_in": "r²SCAN+rVV10", "starting_structure": "a calculated one from the Materials Project"}, "ground_state": {"method": "r²SCAN+rVV10", "program": "our DFT code", "energy_above_hull_meV_per_atom": 1, "magnetic_order": "none"}, "notes_on_the_results": {"notes": ["VASP then ran DD-RSH-CAM on three of the defect's structures and on the perfect cell, with the atoms held. Those are the states that were stable in r²SCAN or might become so, and the hybrid hasn't tested any other charge. The valence-band top is the perfect cell's highest level, moved by r²SCAN's step from its k-point to the true top, and the gap of 1.6 eV is DD-RSH-CAM's by our DFT code. These values leave out spin–orbit coupling, which narrows the ground state's gap by 0.22 eV. DD-RSH-CAM's share of exact exchange falls from 100% at short range to 9% at long range, which is the inverse of the crystal's electronic permittivity, and is half way between at 0.4 Å. Our DFT code then ran each of VASP's DD-RSH-CAM supercells again, with its own PAW files, starting from VASP's spins, and sought no other spin. The hybrid's energies and forces, the potentials for its size corrections and the perfect cell's levels are all our DFT code's. VASP's runs give only the shapes and heights of the defect's orbitals, which decide whether a state counts, and the atoms' shares of the spin.", "As the Fermi level rises through the gap, the defect's charge goes from +1 to −1. (+1/−1) lies 0.63 eV above the valence-band top and 1.02 eV below the conduction-band bottom. It takes more than one electron at once (negative U), and there the charge 0 lies 0.47 eV higher.", "Counting from the valence-band top, the study from r²SCAN+rVV10's energies, in HSE06's gap of 1.6 eV, has (+1/−1) at 0.55 eV. That puts (+1/−1) 1.05 eV below HSE06's conduction-band bottom.", "At a charge of +1, it has 1 Sb at 1.78 Å and 1 Ga at 1.82 Å. At a charge of −1, it has 2 Al at 1.77 to 1.89 Å."]}, "run_times": {"this_property": ["Our DFT code, r²SCAN DFPT permittivity and Born charges with their ground state (10 atoms, 64 k-points, 432-point k-mesh for the density and further k-points of its own for the field's response): 61 s on 16 vCPUs (Intel Xeon).", "Our DFT code, RPA@r²SCAN dielectric matrix at one q-point with its ground state (10 atoms, 4 k-points, 1,211 empty bands, 150 eV screening cutoff): 42 s on 16 vCPUs (AMD EPYC).", "Our DFT code, DD-RSH-CAM single point (10 atoms, 64 k-points): 2.1 min on 16 vCPUs (AMD EPYC).", "Our DFT code, DD-RSH-CAM's screened stand-in single point with band energies (10 atoms, 64 k-points, bands at 5 k-points): 3.5 min on 16 vCPUs (AMD EPYC).", "Our DFT code, r²SCAN single point, 2 runs (10 atoms): 7 s (36 k-points) and 18 s (200 k-points) on 4 vCPUs (Intel Xeon).", "Our DFT code, r²SCAN single point with band energies, 4 runs (10 atoms): from 9 s (36 k-points, bands at 10 k-points) to 20 s (36 k-points, bands at 62 k-points) on 4 vCPUs, summing to 60 s.", "Our DFT code, HSE06 single point with band energies (10 atoms, 64 k-points, bands at 3 k-points): 2.0 min on 16 vCPUs (AMD EPYC).", "Our DFT code, r²SCAN DFPT Γ-point phonons, permittivity and Born charges with their ground state (10 atoms, 64 k-points, 432-point k-mesh for the density and further k-points of its own for the field's response): 2.0 min on 16 vCPUs (AMD EPYC).", "pydefect, finite-size charge corrections, 15 runs: 2 to 4 s each on 4 vCPUs, summing to 34 s.", "Our DFT code, DD-RSH-CAM single point of a supercell, 4 runs (1 k-point): from 3.8 min (50 atoms) to 6.8 min (51 atoms) on 4 vCPUs (Intel Xeon), summing to 22 min.", "Its runs, timed or not, include those on the perfect crystal, and the semilocal search for the defect's structures."]}}